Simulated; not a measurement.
{"formula": "Hg4SeS3", "space_group": "Pmn2_1", "property": "relaxed structure and formation energy", "method": {"name": "r²SCAN+rVV10", "program": "our DFT code", "known_error": "On compounds with a large volume per atom in our tests, it missed measured formation enthalpies by 0.06 eV per atom and volumes by 1.7% on average. Its competing phases and elements may have used one too. Put on one zero, their energies agreed within 0.13 meV per atom in nine of ten, but about one magnetic run in fifty ended in another state."}, "notes": ["A learned potential took the relaxation's first steps, and DFT finished it. No distortion of lower symmetry was looked for, except any that an order of spins or orbitals brings, so the crystal may be unstable against one.", "The values with spin–orbit coupling rest on a further run, with no atom moved. All the others leave it out. In our tests on six compounds, our DFT code and VASP differed by 0.01 eV per atom on average in the coupling's effect on the formation energy.", "The hull is built from a list of measured and predicted phases of these elements, in the same method. Most of those were relaxed by a learned potential and then loosely by DFT, which in a few left the potential's cell as it was.", "A label such as Hg1 counts that element's sites, in the structure's order.", "The formation energy is relative to solid Hg, trigonal Se and orthorhombic S₈.", "Our list of phases has no other structure of this formula, so none was compared."], "caution": "Some of these results are doubtful; see the notes after them.", "values": {"formation_energy_eV_per_atom": -0.203, "energy_above_hull_meV_per_atom": 42, "cohesive_energy_eV_per_atom": 2.07, "band_gap_eV": 0.0, "states_at_fermi_level_per_eV_per_atom": 0.004, "unenhanced_sommerfeld_coefficient_mJ_per_K2_per_mol_of_atoms": 0.008, "density_g_per_cm3": 7.68, "volume_Å3_per_atom": 26.43, "magnetic_order": "none", "formation_energy_with_spin_orbit_eV_per_atom": -0.215, "band_gap_with_spin_orbit_eV": 0.0, "states_at_fermi_level_with_spin_orbit_per_eV_per_atom": 0.004, "dimensions_of_bonding": 3, "is_polar": true, "nearest_neighbours_Å": {"Hg–S": 2.55, "Hg–Se": 2.65}, "neighbours": {"Hg1": "3 S (1 at 2.55 and 2 at 2.56 Å) and 1 Se at 2.67 Å [HgS₃Se tetrahedron]", "Hg2": "3 S (2 at 2.55 and 1 at 2.56 Å) and 1 Se at 2.66 Å [HgS₃Se tetrahedron]", "Hg3": "3 S (2 at 2.55 and 1 at 2.56 Å) and 1 Se at 2.65 Å [HgS₃Se tetrahedron]", "Se": "4 Hg (2 at 2.65, 1 at 2.66 and 1 at 2.67 Å)", "S1": "4 Hg (3 at 2.55 and 1 at 2.56 Å)", "S2": "4 Hg (2 at 2.55 and 2 at 2.56 Å)"}, "lowest_mixture_of_other_formulas": [{"formula": "HgS", "space_group": "P3_221", "share_of_atoms": 0.75, "formation_energy_eV_per_atom": -0.242, "structure_is_from": "the Materials Project"}, {"formula": "HgSe", "space_group": "P3_221", "share_of_atoms": 0.25, "formation_energy_eV_per_atom": -0.254, "structure_is_from": "the Materials Project"}], "energy_above_that_mixture_meV_per_atom": 42}, "structure": {"cell": {"a": 8.417, "b": 7.297, "c": 6.884}, "sites": [["Hg", "2a", 0, 0.1611, 0], ["Hg", "2a", 0, 0.8212, 0.4847], ["Hg", "4b", 0.2442, 0.6625, 0.9818], ["Se", "2a", 0, 0.1648, 0.6124], ["S", "2a", 0, 0.8288, 0.1124], ["S", "4b", 0.2486, 0.3342, 0.1105]], "relaxed_in": "r²SCAN+rVV10", "before_relaxation": {"source": "a calculated one from the Alexandria database", "space_group": "Pmn2_1", "cell": {"a": 8.571, "b": 7.425, "c": 7.003}, "sites": [["Hg", "2a", 0, 0.1617, 0], ["Hg", "2a", 0, 0.8225, 0.4843], ["Hg", "4b", 0.2442, 0.6621, 0.9825], ["Se", "2a", 0, 0.1653, 0.6121], ["S", "2a", 0, 0.829, 0.1116], ["S", "4b", 0.2491, 0.3339, 0.1105]]}}, "notes_on_the_results": {"notes": ["The states at the Fermi level are averaged over about 0.1 eV. The mesh of k-points doesn't resolve so few, so they and the Sommerfeld coefficient are only rough.", "Through its 1 Se and 3 S, each Hg shares corners with 12 Hg (Hg–S/Se–Hg 107 to 111°).", "The HgSe in the mixture lies 24 meV per atom below its usual form, which is in space group F-43m (COD 9000047).", "The relaxed crystal is itself among the listed phases, one from Alexandria.", "No lower state came from starting with parallel spins.", "Any gap is under 0.05 eV, as the valence and conduction bands touch or nearly do. They are at most 0.01 eV apart.", "With spin–orbit coupling it has no gap, as the valence and conduction bands touch. Without it there is none, as they touch.", "Its bands, in r²SCAN+rVV10, touch or overlap only slightly, and that functional can close a real gap."]}, "run_times": {"relaxation_and_ground_state": ["Our DFT code, r²SCAN+rVV10 single point, 5 runs (16 atoms): from 25 s (96 k-points, light settings) to 76 s (96 k-points, spin-polarised, light settings) on 4 vCPUs (Intel Xeon), summing to 4.5 min.", "Our DFT code, r²SCAN+rVV10 relaxation (16 atoms, 96 k-points, 5 steps): 96 s on 4 vCPUs (Intel Xeon 6975P-C).", "Our DFT code, r²SCAN+rVV10 single point with band energies, 2 runs (16 atoms, 120 k-points): 78 s (bands at 120 k-points) and 87 s (bands at 7 k-points) on 4 vCPUs.", "Our DFT code, r²SCAN+rVV10 single point with band energies, 2 runs (16 atoms, 120 k-points): 15 s (bands at 4 k-points) and 35 s (bands at 330 k-points) on 16 vCPUs (AMD EPYC).", "Our DFT code, r²SCAN+rVV10 single point with density of states (16 atoms, 54 k-points, 432-point k-mesh for the density of states): 3.1 min on 4 vCPUs (Intel Xeon Platinum 8488C).", "Our DFT code, r²SCAN+rVV10+SOC single point with density of states (16 atoms, 54 k-points, 432-point k-mesh for the density of states): 4.0 min on 16 vCPUs (AMD EPYC).", "Our DFT code, r²SCAN+rVV10+SOC single point with band energies (16 atoms, 54 k-points, bands at 14 k-points): 3.3 min on 4 vCPUs (Intel Xeon 6975P-C).", "Together these used 2.3 vCPU-hours."]}}